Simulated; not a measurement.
{"title": "The residual resistivity of NiSi (MnP type) with P on sites of Si, 3.1 for each 100 of all its sites, which is 6% of its Si sites", "composition, at.%": {"Ni": 50.0, "Si": 46.9, "P": 3.1}, "the perfect crystal": "NiSi (MnP type), Pnma (62)", "series": ["The residual resistivity of NiSi (MnP type) with P on sites of Si", "The residual resistivity of NiSi (MnP type) with defects, about 3 for each 100 of all the crystal's sites", "The residual resistivity of silicides with P on sites of Si, about 3 for each 100 of all the crystal's sites"], "method": "The Kubo–Greenwood formula, summed by our own script on the levels and velocities of plane-wave PAW DFT in VASP 6.6.1, in r²SCAN, PBEsol and LDA, all on structures that PBEsol relaxed at 400 eV on 2×2×2 k-points. Each method has one self-consistent run on each cell, on 8 other inequivalent k-points, at 400 eV, with a Gaussian smearing of 0.1 eV and the PBE PAW datasets Si, P and Ni. These cells have no spin, since PBEsol, begun with parallel moments, had kept none over 0.15 μB by the end of its relaxation, though its iterations can lose weak ones. A periodic cell conducts perfectly by itself, so each one's conductivity, as a mean over directions, was summed with an added scattering rate η of 0.1 to 0.5 eV (a Lorentzian's half width), and fitted to 1/(ρ + aη) + cη. The result is the cells' mean ρ, and the extrapolation is our own. The atoms are at rest, so it leaves out phonons, as well as grain boundaries, surfaces, spin–orbit coupling and localisation beyond the cell.", "structures found by": "Three supercells of different shapes each had 96 Ni and 96 Si sites. In each, 6 random Si atoms were replaced by P. Each cell was shaken and relaxed on the learned potential PET-MAD, and PBEsol then relaxed its atoms and its cell. The disorder is frozen in, and wasn't annealed. We didn't calculate whether the crystal would hold so much, or would hold it in this form, so a real film may instead have other defects, clusters or a second phase.", "our tests": "We compared about 680 of our results with about 3 defects for each 100 sites, in PBEsol, with the dilute limit by another method and program, which they needn't match exactly. In hosts with ample carriers, about 530 defects with no spin gave a median of 0.99 times that limit, with four fifths between 0.78 and 1.22 times, and all between 0.3 and 2.5. Another 70 weak scatterers, whose limit is under 5 µΩ·cm, gave 0.8 to 2.3 times, and 34 that were run with spin 0.2 to 1.9. In semimetals and other hosts with few carriers, 46 gave 0.1 to 3.3 times. That leaves out the cases that we call unresolved and ten whose guests lay in another place, and no larger amount was compared. The functionals share these errors, so their spread is no bound on them.", "lab check": "This method narrowly passed its lab check on crystals. r²SCAN (or PBEsol, for three with moments) was off by a factor of 1.32 on average, where our limit for passing is 1.35, against the measured residual resistivities of 21 crystals with 2 to 26% of vacancies or solutes. It gave 0.6 to 1.3 times the measured value, but 3.5 times for one nitride whose perfect crystal is unstable. It put in the right order all ten pairs that differ only in amount, and whose measured values differ by over 20%. None had interstitials or exchanged atoms, and none was of NiAl, TiN, Ru, Mo, Rh or Ir.", "doubts": ["The perfect crystal should give zero, but gives 0.92 µΩ·cm in r²SCAN, 0.95 µΩ·cm in PBEsol and 0.94 µΩ·cm in LDA, as the fit can take low transitions between a crystal's own bands for scattering. This value may be too high by about as much.", "Some of these results are doubtful; see the notes after them."], "the methods' range, as % of their mean": 0, "each element's rough share of the states at the Fermi level within the atoms' spheres, in r²SCAN, %": {"Ni": 80, "Si": 18, "P": 2}, "the first cell": {"vectors, Å": [[0.002, 6.648, -11.077], [-10.266, -6.643, -5.534], [-10.266, 6.641, 5.537]], "atoms, Å": [["Si", -14.48, 0.82, -5.08], ["Si", -13.74, 2.48, -2.32], ["Si", -11.2, 2.49, -0.44], ["Si", -11.91, 0.82, -3.24], ["Si", -14.49, 0.81, 0.46], ["Si", -13.76, 9.15, -7.82], ["Si", -11.19, 9.14, -6.0], ["Si", -11.93, 7.49, -8.77], ["Si", -14.47, 4.16, -10.61], ["Si", -13.75, 5.82, -7.84], ["Si", -11.17, 5.82, -6.02], ["Si", -11.91, 4.16, -8.77], ["Si", -14.48, 4.15, -5.08], ["Si", -13.73, 5.82, -2.31], ["Si", -11.18, 5.8, -0.47], ["Si", -11.91, 4.16, -3.23], ["Si", -3.48, -0.84, -2.3], ["Si", -11.19, 12.46, -6.0], ["Si", -11.92, 4.15, 2.33], ["Si", -14.48, 7.48, -5.06], ["Si", -3.48, 2.49, -7.83], ["Si", -11.19, 9.13, -0.47], ["Si", -11.91, 7.48, -3.24], ["Si", -9.33, -2.51, -5.06], ["Si", -8.61, -0.83, -2.3], ["Si", -6.07, 5.85, -11.56], ["Si", -6.81, -2.48, -3.22], ["Si", -9.35, 0.82, -10.63], ["Si", -6.03, 2.49, -5.98], ["Si", -6.76, 0.82, -8.78], ["Si", -9.36, 0.82, -5.08], ["Si", -6.02, 2.48, -0.46], ["Si", -6.75, 0.81, -3.26], ["Si", -9.37, 0.84, 0.46], ["Si", -8.63, 9.16, -7.83], ["Si", -6.04, 9.16, -6.0], ["Si", -9.34, 4.19, -10.6], ["Si", -8.63, 5.82, -7.81], ["Si", -6.06, 5.79, -6.0], ["Si", -6.77, 4.17, -8.79], ["Si", -9.36, 4.16, -5.08], ["Si", -8.61, 5.81, -2.29], ["Si", -6.07, 5.79, -0.48], ["Si", -6.77, 4.16, -3.24], ["Si", -9.34, 4.13, 0.48], ["Si", -8.62, 5.81, 3.22], ["Si", -16.31, 5.82, -11.56], ["Si", -6.78, 4.16, 2.29], ["Si", -9.32, 7.49, -5.06], ["Si", -8.63, 9.13, -2.29], ["Si", -16.3, 2.48, -5.99], ["Si", -6.79, 7.46, -3.24], ["Si", -9.35, 7.47, 0.46], ["Si", -18.88, 2.48, -2.31], ["Si", -16.33, 2.47, -0.49], ["Si", -17.05, 0.82, -3.24], ["Si", -9.35, 10.82, -5.08], ["Si", -18.91, 5.81, -7.81], ["Si", -16.3, 5.81, -5.97], ["Si", -4.21, 0.83, -5.06], ["Si", -3.47, 2.49, -2.31], ["Si", -11.18, -4.16, -6.0], ["Si", -1.65, 0.82, -3.26], ["Si", -4.2, 0.83, 0.45], ["Si", -13.74, 2.5, -13.38], ["Si", -11.18, 2.5, -11.54], ["Si", -11.92, 0.84, -14.3], ["Si", -4.23, 4.18, -10.59], ["Si", -3.49, 5.82, -7.84], ["Si", -11.18, -0.83, -11.54], ["Si", -1.65, 4.16, -8.77], ["Si", -4.21, 4.16, -5.07], ["Si", -13.74, -0.83, -7.84], ["Si", -11.17, -0.83, -6.02], ["Si", -11.91, -2.49, -8.77], ["Si", -14.48, -2.5, -5.06], ["Si", -13.75, -0.83, -2.31], ["Si", -11.18, 5.83, -11.54], ["Si", -11.91, -2.5, -3.24], ["Si", -14.49, 0.84, -10.6], ["Si", -13.75, 2.49, -7.84], ["Si", -11.19, 2.49, -5.99], ["Si", -11.91, 0.83, -8.77], ["Si", -9.35, -5.83, -5.08], ["Si", -8.62, 2.5, -13.36], ["Si", -6.05, 2.51, -11.51], ["Si", -9.34, -2.49, -10.61], ["Si", -8.61, -0.84, -7.83], ["Si", -6.09, -0.8, -6.03], ["Si", -17.04, 4.15, -3.23], ["P", -14.48, 4.14, 0.43], ["P", -8.63, 2.5, -7.88], ["P", -8.63, 2.49, -2.34], ["P", -6.77, 7.49, -8.73], ["P", -17.04, 4.16, -8.74], ["P", -17.02, 7.49, -8.75], ["Ni", -15.35, 0.83, -1.74], ["Ni", -12.88, 2.49, -4.5], ["Ni", -10.29, 2.49, -3.79], ["Ni", -12.78, 0.83, -1.04], ["Ni", -15.38, 7.49, -7.28], ["Ni", -12.92, 2.51, 1.04], ["Ni", -10.32, 2.49, 1.75], ["Ni", -12.79, 7.48, -6.57], ["Ni", -15.37, 4.15, -7.28], ["Ni", -12.88, 5.82, -10.04], ["Ni", -10.31, 5.84, -9.34], ["Ni", -12.78, 4.15, -6.58], ["Ni", -15.35, 4.15, -1.71], ["Ni", -12.87, 5.81, -4.51], ["Ni", -10.31, 5.82, -3.81], ["Ni", -12.81, 4.14, -1.02], ["Ni", -5.1, 4.17, -12.79], ["Ni", -12.9, 5.78, 1.03], ["Ni", -10.32, 5.79, 1.72], ["Ni", -12.79, 10.81, -6.56], ["Ni", -5.09, 0.83, -7.27], ["Ni", -12.88, 9.14, -4.5], ["Ni", -10.31, 9.15, -3.81], ["Ni", -12.78, 7.47, -1.04], ["Ni", -10.22, 4.16, -12.8], ["Ni", -7.75, -0.82, -4.51], ["Ni", -5.16, -0.89, -3.84], ["Ni", -7.65, 4.16, -12.1], ["Ni", -10.2, 0.85, -7.28], ["Ni", -7.76, 2.49, -10.02], ["Ni", -5.19, 2.5, -9.33], ["Ni", -7.67, 0.9, -6.6], ["Ni", -10.2, 0.85, -1.74], ["Ni", -7.75, 2.49, -4.48], ["Ni", -5.18, 2.5, -3.8], ["Ni", -7.67, 0.89, -1.07], ["Ni", -10.21, 7.49, -7.27], ["Ni", -7.72, 2.44, 1.07], ["Ni", -5.19, 2.46, 1.74], ["Ni", -7.64, 7.49, -6.58], ["Ni", -10.2, 4.13, -7.28], ["Ni", -7.73, 5.89, -10.01], ["Ni", -5.2, 5.86, -9.34], ["Ni", -7.67, 4.1, -6.6], ["Ni", -10.2, 4.12, -1.73], ["Ni", -7.76, 5.79, -4.51], ["Ni", -5.18, 5.82, -3.81], ["Ni", -7.67, 4.08, -1.05], ["Ni", -10.22, 10.81, -7.26], ["Ni", -7.75, 5.81, 1.02], ["Ni", -15.45, -0.83, -3.81], ["Ni", -7.65, 10.81, -6.58], ["Ni", -10.22, 7.47, -1.73], ["Ni", -7.73, 9.19, -4.48], ["Ni", -15.47, 2.51, -9.33], ["Ni", -7.65, 7.48, -1.04], ["Ni", -10.22, 7.46, 3.79], ["Ni", -18.01, 2.49, -4.5], ["Ni", -15.45, 2.49, -3.81], ["Ni", -17.92, 0.81, -1.04], ["Ni", -10.21, 10.79, -1.74], ["Ni", -17.97, 5.82, -10.0], ["Ni", -15.48, 5.81, -9.33], ["Ni", -17.9, 4.16, -6.59], ["Ni", -5.08, 0.83, -1.75], ["Ni", -2.61, 2.5, -4.51], ["Ni", -10.31, -4.15, -9.35], ["Ni", -2.51, 0.83, -1.05], ["Ni", -5.11, 7.48, -7.27], ["Ni", -12.88, -4.15, -4.5], ["Ni", -10.3, -4.17, -3.8], ["Ni", -12.79, 0.84, -12.1], ["Ni", -5.09, 4.15, -7.27], ["Ni", -2.62, 5.82, -10.03], ["Ni", -10.3, -0.82, -14.87], ["Ni", -2.52, 4.16, -6.58], ["Ni", -5.08, 4.14, -1.73], ["Ni", -12.88, -0.82, -10.04], ["Ni", -10.31, -0.83, -9.34], ["Ni", -12.78, -2.49, -6.57], ["Ni", -15.34, 4.16, -12.81], ["Ni", -12.87, -0.84, -4.51], ["Ni", -10.31, -0.84, -3.81], ["Ni", -12.77, 4.17, -12.11], ["Ni", -15.35, 0.82, -7.27], ["Ni", -12.88, 2.5, -10.04], ["Ni", -10.28, 2.5, -9.34], ["Ni", -12.78, 0.83, -6.57], ["Ni", -10.21, 0.84, -12.81], ["Ni", -7.72, -4.2, -4.47], ["Ni", -15.45, 2.53, 1.72], ["Ni", -7.63, 0.83, -12.13], ["Ni", -10.21, -2.5, -7.27], ["Ni", -7.75, -0.83, -10.03], ["Ni", -15.44, 5.8, -3.8], ["Ni", -7.64, -2.51, -6.56]]}, "notes_on_the_results": {"doubts": ["In r²SCAN, PBEsol and LDA a higher range of η moves the value by over 20%."]}, "run_times": ["relaxations with the learned potential PET-MAD, and not DFT, 4 runs (192 atoms): 28 to 35 s each on 4 vCPUs (AMD EPYC).", "PBEsol test for moments, in VASP, 4 runs (192 atoms): 892 to 2,001 s each on 32 vCPUs (AMD EPYC).", "PBEsol relaxation, in VASP, 4 runs (192 atoms): 1,162 to 2,570 s each on 32 vCPUs (AMD EPYC).", "r²SCAN single point with optical matrix elements, in VASP, 6 runs (192 atoms): 1,381 to 3,199 s each on 32 vCPUs (AMD EPYC, Intel Xeon).", "PBEsol single point with optical matrix elements, in VASP, 6 runs (192 atoms): 875 to 2,319 s each on 32 vCPUs (AMD EPYC, Intel Xeon).", "LDA single point with optical matrix elements, in VASP, 6 runs (192 atoms): 884 to 2,025 s each on 32 vCPUs (AMD EPYC, Intel Xeon)."]}